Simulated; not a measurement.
{"series": "Core levels after a step on Si(100)-(2×1), with one H on each dimer atom: HfL₄ binds at Si–H and loses L as HL", "what_changes": "the ligand L", "about": "These values are gathered from the members' own records, and the series may have further members that aren't given here. A pair of members is compared in the methods that have both. The methods disagree on it if two put it in opposite orders, each by more than any stated margin, and it's otherwise too close to tell if one is within that margin. Signs are counted likewise. A percentage is null where the mean size is within the margin. Agreement between methods doesn't show that they're right.", "quantities": [{"quantity": "Hf 4f7/2 binding energy from the clean face's vacuum level, in eV", "methods_and_checks": ["Plane-wave PAW DFT in VASP 6.6.1, as the difference of total energies with and without a core hole, corrected on a surface for the hole's periodic images. Each functional takes the same structure, which r²SCAN+rVV10 in our DFT code relaxed, mostly from a learned potential's proposal. Each element's binding energies are tied to one measured line, so the functionals' agreement on their size shows little, and it's their changes between members that test them. The runs have a frozen core, and on our test molecules r²SCAN's 2p shifts of Al, Si, P and S were on average 6 to 7% larger than all-electron PySCF's, by up to 0.6 eV, and some metals' were off by as large a share or more. A small shift whose initial- and final-state parts nearly cancel can be off by a larger one. A member with unlike atoms of an element gives the sort that its note names. Unless the quantity names an element, that atom can be of another element from one member to the next, as the one that binds comes first. Outside metals each face has its own zero, its vacuum level, so a change of binding energy between faces includes that of their potentials, and spectra wouldn't show it as it stands. Members can differ in their site and coverage, and their own records have the known errors."], "members": [{"member": "Br", "note": "4f7/2 of Hf in Br3Hf, bonded to 3 Br, and to Si of the surface; its own record has a doubt; its sort is unchecked against measurements. Its energy was slow to settle, probably as electrons drifted into a level that the hole pulls down, so every functional's value may include some or all of that transfer.", "r²SCAN": 21.55, "HSE06": 21.58, "PBEsol": 21.22}, {"member": "Cl", "note": "4f7/2 of Hf in Cl3Hf, bonded to 3 Cl, and to Si of the surface; its own record has a doubt; its sort is unchecked against measurements. Its energy was slow to settle, probably as electrons drifted into a level that the hole pulls down, so every functional's value may include some or all of that transfer.", "r²SCAN": 21.62, "HSE06": 21.65, "PBEsol": 21.3}, {"member": "I", "note": "4f7/2 of Hf in HfI3, bonded to 3 I, and to Si of the surface; its own record has a doubt; its sort is unchecked against measurements. Its energy was slow to settle, probably as electrons drifted into a level that the hole pulls down, so every functional's value may include some or all of that transfer.", "r²SCAN": 21.36, "HSE06": 21.42, "PBEsol": 21.05}, {"member": "NEtMe", "note": "4f7/2 of Hf in C9H24HfN3, bonded to 3 N, and to Si of the surface; its sort is unchecked against measurements", "r²SCAN": 20.04, "HSE06": 19.99, "PBEsol": 19.78}, {"member": "NEt₂", "note": "4f7/2 of Hf in C12H30HfN3, bonded to 3 N, and to Si of the surface; its sort is unchecked against measurements", "r²SCAN": 20.08, "HSE06": 20.04, "PBEsol": 19.81}, {"member": "OMe (monomer)", "note": "4f7/2 of Hf in C3H9HfO3, bonded to 3 O, and to Si of the surface; its own record has a doubt; its sort is unchecked against measurements. Its energy was slow to settle, probably as electrons drifted into a level that the hole pulls down, so every functional's value may include some or all of that transfer.", "HSE06": 20.81, "PBEsol": 20.56}]}, {"quantity": "shift from the substrate's own line, of a surface atom that the species has changed, in eV", "methods_and_checks": ["Plane-wave PAW DFT in VASP 6.6.1, as the difference of total energies with and without a core hole, corrected on a surface for the hole's periodic images. Each functional takes the same structure, which r²SCAN+rVV10 in our DFT code relaxed, mostly from a learned potential's proposal. Each element's binding energies are tied to one measured line, so the functionals' agreement on their size shows little, and it's their changes between members that test them. The runs have a frozen core, and on our test molecules r²SCAN's 2p shifts of Al, Si, P and S were on average 6 to 7% larger than all-electron PySCF's, by up to 0.6 eV, and some metals' were off by as large a share or more. A small shift whose initial- and final-state parts nearly cancel can be off by a larger one. A member with unlike atoms of an element gives the sort that its note names. Unless the quantity names an element, that atom can be of another element from one member to the next, as the one that binds comes first. Outside metals each face has its own zero, its vacuum level, so a change of binding energy between faces includes that of their potentials, and spectra wouldn't show it as it stands. Members can differ in their site and coverage, and their own records have the known errors."], "members": [{"member": "Br", "note": "2p3/2 of surface Si bonded to 3 Si, and to Hf of the species; its sort is unchecked against measurements", "r²SCAN": -0.22, "HSE06": -0.18, "PBEsol": -0.19}, {"member": "Cl", "note": "2p3/2 of surface Si bonded to 3 Si, and to Hf of the species; its sort is unchecked against measurements", "r²SCAN": -0.21, "HSE06": -0.17, "PBEsol": -0.18}, {"member": "I", "note": "2p3/2 of surface Si bonded to 3 Si, and to Hf of the species; its sort is unchecked against measurements", "r²SCAN": -0.24, "HSE06": -0.2, "PBEsol": -0.21}, {"member": "NEtMe", "note": "2p3/2 of surface Si bonded to 3 Si, and to Hf of the species; its sort is unchecked against measurements", "r²SCAN": -0.34, "HSE06": -0.3, "PBEsol": -0.3}, {"member": "NEt₂", "note": "2p3/2 of surface Si bonded to 3 Si, and to Hf of the species; its sort is unchecked against measurements", "r²SCAN": -0.31, "HSE06": -0.26, "PBEsol": -0.26}, {"member": "OMe (monomer)", "note": "2p3/2 of surface Si bonded to 3 Si, and to Hf of the species; its sort is unchecked against measurements", "r²SCAN": -0.36, "HSE06": -0.32, "PBEsol": -0.31}], "agreement": {"margin": 0.1, "all methods": {"on_each_member's_sign": {"agree": 6, "disagree": 0}, "on_each_pair's_order": {"agree": 4, "disagree": 0, "too_close_to_tell": 11}}, "HSE06 against r²SCAN": {"on_each_member's_sign": {"agree": 6, "disagree": 0}, "on_each_pair's_order": {"agree": 5, "disagree": 0, "too_close_to_tell": 10}, "mean_difference": 0.0417, "mean_absolute_difference_as_percent_of_the_mean_size": 14.9, "mean_absolute_difference_in_changes_between_members_as_percent_of_their_mean_size": null}, "PBEsol against r²SCAN": {"on_each_member's_sign": {"agree": 6, "disagree": 0}, "on_each_pair's_order": {"agree": 4, "disagree": 0, "too_close_to_tell": 11}, "mean_difference": 0.0383, "mean_absolute_difference_as_percent_of_the_mean_size": 13.7, "mean_absolute_difference_in_changes_between_members_as_percent_of_their_mean_size": null}}}, {"quantity": "N 1s binding energy from the clean face's vacuum level, in eV", "methods_and_checks": ["Plane-wave PAW DFT in VASP 6.6.1, as the difference of total energies with and without a core hole, corrected on a surface for the hole's periodic images. Each functional takes the same structure, which r²SCAN+rVV10 in our DFT code relaxed, mostly from a learned potential's proposal. Each element's binding energies are tied to one measured line, so the functionals' agreement on their size shows little, and it's their changes between members that test them. The runs have a frozen core, and on our test molecules r²SCAN's 2p shifts of Al, Si, P and S were on average 6 to 7% larger than all-electron PySCF's, by up to 0.6 eV, and some metals' were off by as large a share or more. A small shift whose initial- and final-state parts nearly cancel can be off by a larger one. A member with unlike atoms of an element gives the sort that its note names. Unless the quantity names an element, that atom can be of another element from one member to the next, as the one that binds comes first. Outside metals each face has its own zero, its vacuum level, so a change of binding energy between faces includes that of their potentials, and spectra wouldn't show it as it stands. Members can differ in their site and coverage, and their own records have the known errors."], "members": [{"member": "NEtMe", "note": "1s of N in C9H24HfN3, bonded to 2 C and Hf; its sort is unchecked against measurements", "r²SCAN": 402.74, "HSE06": 402.78, "PBEsol": 402.9}, {"member": "NEt₂", "note": "1s of N in C12H30HfN3, bonded to 2 C and Hf; its sort is unchecked against measurements", "r²SCAN": 402.62, "HSE06": 402.64, "PBEsol": 402.79}], "agreement": {"margin": 0.1, "all methods": {"on_each_member's_sign": {"agree": 2, "disagree": 0}, "on_each_pair's_order": {"agree": 1, "disagree": 0}}, "HSE06 against r²SCAN": {"on_each_member's_sign": {"agree": 2, "disagree": 0}, "on_each_pair's_order": {"agree": 1, "disagree": 0}, "mean_difference": 0.03, "mean_absolute_difference_as_percent_of_the_mean_size": 0.0, "mean_absolute_difference_in_changes_between_members_as_percent_of_their_mean_size": 16.7}, "PBEsol against r²SCAN": {"on_each_member's_sign": {"agree": 2, "disagree": 0}, "on_each_pair's_order": {"agree": 1, "disagree": 0}, "mean_difference": 0.165, "mean_absolute_difference_as_percent_of_the_mean_size": 0.0, "mean_absolute_difference_in_changes_between_members_as_percent_of_their_mean_size": 8.3}}}, {"quantity": "C 1s binding energy from the clean face's vacuum level, in eV", "methods_and_checks": ["Plane-wave PAW DFT in VASP 6.6.1, as the difference of total energies with and without a core hole, corrected on a surface for the hole's periodic images. Each functional takes the same structure, which r²SCAN+rVV10 in our DFT code relaxed, mostly from a learned potential's proposal. Each element's binding energies are tied to one measured line, so the functionals' agreement on their size shows little, and it's their changes between members that test them. The runs have a frozen core, and on our test molecules r²SCAN's 2p shifts of Al, Si, P and S were on average 6 to 7% larger than all-electron PySCF's, by up to 0.6 eV, and some metals' were off by as large a share or more. A small shift whose initial- and final-state parts nearly cancel can be off by a larger one. A member with unlike atoms of an element gives the sort that its note names. Unless the quantity names an element, that atom can be of another element from one member to the next, as the one that binds comes first. Outside metals each face has its own zero, its vacuum level, so a change of binding energy between faces includes that of their potentials, and spectra wouldn't show it as it stands. Members can differ in their site and coverage, and their own records have the known errors."], "members": [{"member": "NEtMe", "note": "1s of C in C9H24HfN3, bonded to 3 H and N; its sort is unchecked against measurements", "r²SCAN": 290.36, "HSE06": 290.37, "PBEsol": 290.29}, {"member": "NEt₂", "note": "1s of C in C12H30HfN3, bonded to 2 H, N and C; its sort is unchecked against measurements", "r²SCAN": 290.77, "HSE06": 290.78, "PBEsol": 290.77}, {"member": "OMe (monomer)", "note": "1s of C in C3H9HfO3, bonded to 3 H and O; its sort is unchecked against measurements", "r²SCAN": 291.61, "HSE06": 291.61, "PBEsol": 291.52}], "agreement": {"margin": 0.1, "all methods": {"on_each_member's_sign": {"agree": 3, "disagree": 0}, "on_each_pair's_order": {"agree": 3, "disagree": 0}}, "HSE06 against r²SCAN": {"on_each_member's_sign": {"agree": 3, "disagree": 0}, "on_each_pair's_order": {"agree": 3, "disagree": 0}, "mean_difference": 0.00667, "mean_absolute_difference_as_percent_of_the_mean_size": 0.0, "mean_absolute_difference_in_changes_between_members_as_percent_of_their_mean_size": 0.8}, "PBEsol against r²SCAN": {"on_each_member's_sign": {"agree": 3, "disagree": 0}, "on_each_pair's_order": {"agree": 3, "disagree": 0}, "mean_difference": -0.0533, "mean_absolute_difference_as_percent_of_the_mean_size": 0.0, "mean_absolute_difference_in_changes_between_members_as_percent_of_their_mean_size": 7.2}}}]}